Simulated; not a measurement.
{"formula": "YMnPt6", "space_group": "P4/mmm", "property": "magnetic moments under pressure", "method": {"name": "r²SCAN, from cells of slightly less and more volume with the shape and atoms relaxed, at 0 K", "program": "dft", "known_error": "In our tests of r²SCAN on three strongly magnetic metals, the net moment's fall with pressure was within 12% of the measured one in two of them, but three times too small in YFe₂, and in 29 crystals whose d ln m/d ln V was 1 or more, another meta-GGA found no magnetic order in half, and typically differed by a factor of two in the rest."}, "notes": ["The values leave out spin–orbit coupling.", "The remaining notes are on the crystal's structure and ground state.", "r²SCAN can give a metal moments that are too large, or that the real one lacks, and can choose the wrong order."], "caution": "The crystal's structure or ground state is in some doubt; see the notes after the results.", "structure": {"cell": {"a": 4.011, "c": 8.011}, "sites": [["Y", "1a", 0, 0, 0], ["Mn", "1b", 0, 0, 0.5], ["Pt", "1c", 0.5, 0.5, 0], ["Pt", "1d", 0.5, 0.5, 0.5], ["Pt", "4i", 0, 0.5, 0.2639]], "relaxed_in": "r²SCAN", "starting_structure": "a calculated one from the Alexandria database"}, "values": {"log_moment_slope_with_log_volume": 0.48, "hydrostatic_bulk_modulus_GPa": 202}, "ground_state": {"method": "r²SCAN", "program": "dft", "energy_above_hull_meV_per_atom": 24, "magnetic_order": "ferromagnetic", "kind_of_order_is_decided_in_this_method": false}, "notes_on_the_results": {"notes": ["With 2% less and more volume (steps of 0.02 in ln V), and the shape and atoms relaxed, in the same magnetic order, the pressure changes by +4.24 and −3.82 GPa, which is a bulk modulus of 202 GPa. Each 1% of volume changes a by 0.34% and c by 0.31%.", "The integral of the spin density's size, which is 0.67 μB per atom, changes by −0.95% when squeezed and by +0.97% when stretched, so d ln m/d ln V is 0.48. The net moment changes by −0.052 and +0.056 μB per formula unit.", "The remaining notes are on the crystal's structure and ground state.", "The magnetic order is undecided, since the lowest states are too close to rank with confidence."]}, "run_times": {"this_property": ["r²SCAN relaxation in a fixed cell, 5 runs (8 atoms, 648 k-points, spin-polarised): from 11 s (1 step) to 18 s (3 steps) on 16 vCPUs, summing to 75 s."]}}